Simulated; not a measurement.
{"material": "Fm-3m BaF₂(110) on monolayer MoTe₂", "what": "A dielectric film's permittivity, and the inverse capacitance of its ideal interface, calculated in r²SCAN+rVV10", "check_against_measurements": "The interface capacitance from this method failed its check against measurements, so it is only an ideal, abrupt interface's and shouldn't be taken for a real device's. On six measured capacitors it did worse than guessing, being about 60 m²/F too low for two of amorphous Al₂O₃, for which sapphire stood in, and from 7 too low to 9 too high for the others. The permittivities were far better than guessing, but also missed the bars that were set beforehand: the static one through a few crystals with soft modes, and the electronic one narrowly.", "cell": {"method": "Both lattices are from r²SCAN+rVV10 in VASP, and the channel is strained to fit the film. This is the pair's smallest fit, whose faces needn't be those that would grow. The learned potential PET-MAD, with D3's dispersion, relaxed 32 placings and chose the endings and how the two lie, on a thicker channel that was then cut to one layer. r²SCAN+rVV10 in our DFT code then relaxed the stack to 0.01 eV/Å, within any symmetry that it nearly had, and with the channel's furthest plane of atoms held where that potential left it. The DFT runs have no spin. It wasn't searched for unstable modes, and nothing tests whether the two would react.", "film": {"bulk_lattice_lengths_A": [6.155, 6.155, 6.155], "atoms": 120, "thickness_between_outer_atoms_A": 19.5, "plane_at_the_interface_before_relaxing": "4 Ba and 8 F"}, "channel": {"bulk_lattice_lengths_A": [3.546, 3.546, 14.239], "atoms": 30, "thickness_between_outer_atoms_A": 3.7, "plane_at_the_interface_before_relaxing": "10 Te", "strain_in_the_plane": "+0.2% and −1.8%"}, "shortest_distance_across": "3.61 Å, from the channel's Te to the film's F"}, "warnings": ["The film meets the channel with a bare cut of its crystal, whose atoms lack neighbours. A real, passivated face may lie further off, and each Å of vacuum adds 11.3 m²/F."], "definitions": "The permittivity is along the film's normal. For a film of thickness t, 1/C per area is t/(ε ε₀) plus this one interface's inverse capacitance, and a capacitor's other interface adds its own. t counts from where the film would begin if all its atoms had the density of its middle, and each Å by which that plane is moved into the film adds 11.29/ε m²/F. A negative value only means that the film acts thinner than t. The added oxide thickness is the same quantity in Å of SiO₂. The channel's quantum capacitance is left out, and is a further term in series, which can be far larger. Here t counts from 2.22 Å above the channel's highest atom. Our DFT code's own output counts t from the input's dielectric_boundary, midway between the two sides, so it prints another value.", "with_relaxed_ions": {"method": "r²SCAN+rVV10, on 6×3 k-points with 0.026 eV of Fermi–Dirac smearing. A charged sheet over the film draws in 3×10¹² electrons per cm², and the values come from a straight line through the potential's change in the film. The ions relax in its field, at 0 K, with the film free along its normal and in shear but clamped in its plane. Constant forces cancel those that the first relaxation left.", "program": "Our DFT code (PAW, 500 eV)", "known_error": "The permittivity was a median of 4% from measurements at room temperature, on 39 crystals, but four of the five measured above 30 came out 18 to 110% too high. The inverse capacitance failed its check, and in trials on about 40 stacks a thicker film, a tighter relaxation or an electrode's finer k-mesh moved it by up to 0.8 m²/F, but for one that then fell into another structure.", "errors_from_the_lines_bend_and_any_leak_alone": {"permittivity": 0.009, "inverse_capacitance_m2_per_F": 0.02}, "static_permittivity": 7.39, "inverse_interface_capacitance_m2_per_F": 7.0, "added_oxide_thickness_A": 2.4}, "with_frozen_ions": {"method": "r²SCAN+rVV10, on 6×3 k-points with 0.026 eV of Fermi–Dirac smearing. A charged sheet over the film draws in 3×10¹² electrons per cm², and the values come from a straight line through the potential's change in the film. The ions are frozen.", "program": "Our DFT code (PAW, 500 eV)", "known_error": "The permittivity was 5% too high on average, against 36 measured crystals. This inverse capacitance wasn't compared with measurements. A k-mesh twice as fine moved it by up to 0.3 m²/F on ten electrodes. VASP repeated it within 0.5 on five of the six stacks that had a value in both codes.", "errors_from_the_lines_bend_and_any_leak_alone": {"permittivity": 0.001, "inverse_capacitance_m2_per_F": 0.03}, "electronic_permittivity": 2.3, "inverse_interface_capacitance_m2_per_F": 10.0, "added_oxide_thickness_A": 3.5}, "bulk_crystal": {"method": "The dielectric response of the film's bulk crystal in r²SCAN+rVV10, along the film's normal, at 0 K and in a fixed cell", "program": "our DFT code", "known_error": "Against measurements, the electronic value was 5% too high on average (41 crystals). The static one was a median of 5% off (43), but up to 60% too high where a mode is soft, and over three times too high in rutile.", "pressure_at_this_lattice_GPa": 0.2, "static_permittivity": 7.33, "electronic_permittivity": 2.3}, "structure": {"about": "As relaxed above. The first 120 atoms are the film's.", "cell_in_the_plane_A": [[0.0, 6.155], [-17.41, 0.0]], "symbols": "Ba F F Ba F F Ba F F Ba F F Ba F F Ba F F Ba F F Ba F F Ba F F Ba F F Ba F F Ba F F Ba F F Ba F F Ba F F Ba F F Ba F F Ba F F Ba F F Ba F F Ba F F Ba F F Ba F F Ba F F Ba F F Ba F F Ba F F Ba F F Ba F F Ba F F Ba F F Ba F F Ba F F Ba F F Ba F F Ba F F Ba F F Ba F F Ba F F Ba F F Te Mo Te Te Mo Te Te Mo Te Te Mo Te Te Mo Te Te Mo Te Te Mo Te Te Mo Te Te Mo Te Te Mo Te", "positions_A": "-10.88 3.08 32.49; -13.06 4.52 32.56; -13.06 1.64 32.56; -13.06 0.00 30.50; -10.88 1.55 30.43; -10.88 4.61 30.43; -10.88 3.08 28.23; -13.06 4.62 28.27; -13.06 1.54 28.27; -13.06 0.01 26.09; -10.88 1.55 26.07; -10.88 4.62 26.07; -10.88 3.08 23.89; -13.06 4.62 23.90; -13.06 1.54 23.90; -13.06 0.01 21.73; -10.88 1.55 21.71; -10.88 4.62 21.71; -10.88 3.08 19.52; -13.05 4.62 19.55; -13.05 1.55 19.55; -13.05 6.16 17.39; -10.88 1.55 17.34; -10.88 4.62 17.34; -10.87 3.09 15.10; -13.05 4.62 15.21; -13.05 1.54 15.20; -13.05 6.16 13.16; -10.88 1.46 13.04; -10.88 4.71 13.03; -6.53 3.08 32.49; -8.70 4.52 32.56; -8.70 1.64 32.56; -8.71 0.00 30.50; -6.53 1.55 30.43; -6.53 4.61 30.43; -6.53 3.08 28.23; -8.70 4.63 28.27; -8.70 1.54 28.27; -8.70 0.01 26.09; -6.53 1.55 26.07; -6.53 4.62 26.07; -6.53 3.08 23.89; -8.70 4.62 23.90; -8.70 1.54 23.90; -8.70 0.01 21.72; -6.53 1.55 21.71; -6.53 4.62 21.71; -6.53 3.08 19.52; -8.70 4.63 19.54; -8.70 1.54 19.54; -8.70 6.16 17.37; -6.53 1.55 17.34; -6.53 4.62 17.34; -6.53 3.09 15.10; -8.70 4.64 15.18; -8.70 1.53 15.18; -8.70 6.16 13.11; -6.53 1.47 13.04; -6.53 4.71 13.02; -2.18 3.08 32.49; -4.35 4.52 32.56; -4.35 1.64 32.56; -4.35 0.00 30.50; -2.18 1.55 30.43; -2.18 4.61 30.43; -2.18 3.08 28.24; -4.35 4.63 28.27; -4.35 1.54 28.27; -4.35 0.01 26.09; -2.18 1.54 26.07; -2.18 4.62 26.07; -2.18 3.08 23.89; -4.35 4.62 23.90; -4.35 1.54 23.90; -4.35 0.01 21.73; -2.18 1.55 21.71; -2.18 4.62 21.71; -2.18 3.08 19.53; -4.35 4.62 19.54; -4.35 1.55 19.54; -4.36 6.16 17.38; -2.18 1.55 17.35; -2.18 4.62 17.35; -2.18 3.08 15.11; -4.36 4.63 15.19; -4.36 1.54 15.19; -4.36 6.16 13.14; -2.18 1.46 13.04; -2.18 4.72 13.04; -15.23 3.08 32.49; -17.41 4.52 32.56; -17.41 1.64 32.56; 0.00 0.00 30.50; -15.23 1.55 30.43; -15.23 4.61 30.43; -15.23 3.08 28.24; 0.00 4.62 28.27; -17.41 1.54 28.27; 0.00 0.01 26.09; -15.23 1.54 26.07; -15.23 4.62 26.07; -15.23 3.08 23.89; 0.00 4.62 23.90; 0.00 1.54 23.90; 0.00 0.01 21.73; -15.23 1.55 21.71; -15.23 4.62 21.71; -15.23 3.08 19.53; 0.00 4.62 19.55; 0.00 1.55 19.55; -17.41 6.16 17.40; -15.23 1.55 17.35; -15.23 4.62 17.35; -15.23 3.08 15.11; -17.41 4.62 15.22; -17.41 1.55 15.22; -17.41 0.01 13.18; -15.23 1.45 13.04; -15.23 4.72 13.05; -6.83 0.21 6.07; -8.56 5.32 7.87; -6.81 0.21 9.67; -10.29 0.21 6.06; -12.04 5.32 7.84; -10.32 0.21 9.65; -8.56 3.29 6.07; -10.31 2.26 7.87; -8.57 3.28 9.69; -13.77 0.21 6.02; -15.53 5.31 7.80; -13.81 0.21 9.59; -12.03 3.28 6.04; -13.79 2.26 7.82; -12.06 3.28 9.67; -17.27 0.20 6.00; -1.60 5.31 7.81; -17.26 0.21 9.57; -15.52 3.28 6.00; -17.27 2.27 7.80; -15.54 3.29 9.63; -3.36 0.21 6.04; -5.09 5.32 7.85; -3.31 0.21 9.61; -1.61 3.28 6.01; -3.34 2.26 7.84; -1.58 3.29 9.64; -5.10 3.28 6.05; -6.82 2.26 7.88; -5.06 3.28 9.68"}, "run_times": ["structure search with the learned potential PET-MAD and D3 (180 atoms): 117 s on 16 vCPUs (Intel Xeon).", "r²SCAN+rVV10 relaxation of the stack in our DFT code (150 atoms): 469 s on 32 vCPUs (AMD EPYC).", "r²SCAN+rVV10 gating of the stack with frozen ions in our DFT code (150 atoms): 1,214 s on 32 vCPUs (AMD EPYC).", "r²SCAN+rVV10 gating of the stack with relaxed ions in our DFT code (150 atoms): 4,983 s on 60 vCPUs (Intel Xeon).", "r²SCAN+rVV10 dielectric response of the bulk crystal in our DFT code (3 atoms): 16 s on 16 vCPUs (AMD EPYC)."]}